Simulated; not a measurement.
{"formula": "CsFeHfS3", "space_group": "P-1", "property": "band gap", "method": {"name": "HSE06, without phonons or spin–orbit coupling, but for the values that name the coupling", "program": "dft", "known_error": "In our tests on 44 magnetic insulators of 3d metals, HSE06 missed the measured gap, mostly an edge of absorption, by 0.7 eV on average, and was usually too wide."}, "notes": ["Whether the gap is direct is judged in the zone of the magnetic cell, which is twice as large as the crystal's primitive cell and folds its bands.", "HSE06 can open a false gap in a magnetic chalcogenide, pnictide or intermetallic compound of V, Cr, Fe, Co or Ni that is really a metal, or make a real gap far too wide: in one of our tests three times the measured one.", "That is with the moments along c, and is only an estimate, since a magnet's band edges may be other states in the two methods.", "The remaining notes are on the crystal's structure and ground state.", "r²SCAN's large moments can open a gap in a chalcogenide or pnictide of Fe, Co or Ni that is really a metal, as FeSe is, though a real gap may also be over twice as wide.", "r²SCAN can choose the wrong magnetic order, or give one to a crystal that really has none.", "r²SCAN puts the magnetic metals Cr, Fe and Co too low in energy beside many of their compounds, so this crystal's energy above the hull may be too high."], "values": {"band_gap_eV": 0.89, "gap_type": "indirect, but nearly direct", "least_direct_gap_eV": 0.9, "band_gap_with_spin_orbit_eV": 0.89}, "structure": {"cell": {"a": 7.489, "b": 9.102, "c": 9.724, "alpha": 116.29, "beta": 90.3, "gamma": 90.2}, "sites": [["Cs", "2i", 0.1234, 0.2685, 0.248], ["Cs", "2i", 0.3763, 0.7315, 0.7544], ["Fe", "2i", 0.1077, 0.4224, 0.9037], ["Fe", "2i", 0.3645, 0.5931, 0.1085], ["Hf", "2i", 0.1255, 0.8106, 0.3381], ["Hf", "2i", 0.3854, 0.1814, 0.6567], ["S", "2i", 0.1255, 0.7171, 0.0487], ["S", "2i", 0.1276, 0.9812, 0.6399], ["S", "2i", 0.1298, 0.3681, 0.6463], ["S", "2i", 0.3732, 0.6319, 0.3614], ["S", "2i", 0.3743, 0.023, 0.3594], ["S", "2i", 0.374, 0.3057, 0.9487]], "relaxed_in": "r²SCAN", "starting_structure": "a calculated one from the Alexandria database"}, "ground_state": {"method": "r²SCAN", "program": "dft", "energy_above_hull_meV_per_atom": 23, "band_gap_eV": 0.4, "band_gap_with_spin_orbit_eV": 0.4, "magnetic_order": "antiferromagnetic"}, "notes_on_the_results": {"notes": ["Spin–orbit coupling doesn't change the gap in r²SCAN on this structure, and so is taken not to change HSE06's.", "The remaining notes are on the crystal's structure and ground state.", "The crystal's relaxation began in space group P2_1/m with 12 atoms in the primitive cell, and didn't keep that symmetry."]}, "run_times": {"this_property": ["HSE06 single point with band energies, 2 runs (48 atoms, 6 k-points, bands at 3 k-points, spin-polarised): 3.8 to 4.6 min each on 32 vCPUs (Intel Xeon).", "PBEsol+U single point, 6 runs (48 atoms, 4 k-points, spin-polarised): 17 to 33 s each on 16 vCPUs (Intel Xeon), summing to 2.3 min.", "PBEsol+U search for the lowest filling of the orbitals (48 atoms, 4 k-points, spin-polarised, light settings): 7.2 min on 16 vCPUs (Intel Xeon).", "PBEsol+U single point, 2 runs (48 atoms, 4 k-points, spin-polarised): 91 s to 1.8 min each on 16 vCPUs (Intel Xeon).", "Together these used 7.9 vCPU-hours."]}}